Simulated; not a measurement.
{"formula": "CrSnS3", "space_group": "P2_1/m", "property": "plasma frequency and Fermi velocity", "method": {"name": "r²SCAN+rVV10", "program": "The DFT code and BoltzTraP2 26.3.1", "known_error": "In our tests on 28 metals, its plasma frequencies missed the measured ones by 13% in the median and were mostly too high, most of all in the magnets Fe and FeSn, at 1.7 and 2.6 times the measured."}, "notes": ["BoltzTraP2 interpolated the bands from 383 irreducible k-points. The sums over the Fermi surface are at 300 K, without spin–orbit coupling. The plasma frequency is Drude's, unscreened. All electrons are taken to have one mean free path λ, which isn't calculated. Correlations that make electrons heavier are left out.", "These are the figures of the magnetic order that is given, and can change much with that order.", "The remaining notes are on the crystal's structure and ground state.", "r²SCAN+rVV10 can give a metal moments that are too large, or that the real one lacks, and can choose the wrong order."], "caution": "Some of these results are doubtful; see the notes after them.", "structure": {"cell": {"a": 6.424, "b": 3.635, "c": 8.727, "beta": 91.22}, "sites": [["Cr", "2e", 0.0759, 0.25, 0.1663], ["Sn", "2e", 0.4256, 0.25, 0.794], ["S", "2e", 0.0618, 0.25, 0.6862], ["S", "2e", 0.3759, 0.25, 0.338], ["S", "2e", 0.7718, 0.25, 0.9905]], "relaxed_in": "r²SCAN+rVV10", "starting_structure": "a calculated one from the Alexandria database"}, "values": {"plasma_frequency_eV": 0.27, "rms_fermi_velocity_1e5_m_per_s": 0.99, "resistivity_times_mean_free_path_1e-16_ohm_m2": 756, "lowest_plasma_frequency_eV": 0.11, "highest_plasma_frequency_eV": 0.33, "resistivity_times_mean_free_path_along_best_axis_1e-16_ohm_m2": 482, "resistivity_times_mean_free_path_along_worst_axis_1e-16_ohm_m2": null}, "ground_state": {"method": "r²SCAN+rVV10", "program": "dft", "energy_above_hull_meV_per_atom": 76, "magnetic_order": "antiferromagnetic"}, "notes_on_the_results": {"notes": ["The plasma frequency is 0.33 eV at 4° from a, 0.30 along b and 0.11 at 4° from the normal to the ab plane, with a root mean square of 0.27. On their own k-mesh, these sums have 0.057 states per eV and atom at the Fermi level.", "The resistivity times λ is 482 × 10⁻¹⁶ Ω m² at 2° from a, 601 along b and 4400 at 2° from the normal to the ab plane, with a harmonic mean of 756. A product of over 999 isn't given as a value, since it is only rough, and the k-mesh's noise can make it far too low.", "A plasma frequency under 0.2 eV may be mostly the k-mesh's noise.", "In this method it has few carriers, whose number rests on a slight overlap of the bands, so these figures are only rough.", "The remaining notes are on the crystal's structure and ground state.", "The ground state's bands, in r²SCAN+rVV10, touch or overlap only slightly, and that functional can close a real gap."]}, "run_times": {"this_property": ["r²SCAN+rVV10 single point with band energies, 5 runs (20 atoms, 216 k-points, spin-polarised): from 35 s (bands at 55 k-points) to 2.4 min (bands at 320 k-points) on 16 vCPUs (Intel Xeon), summing to 7.8 min.", "BoltzTraP2, band interpolation and Boltzmann transport, 3 runs (20 atoms, 8 bands): from 3 s (140 irreducible k-points) to 4 s (55 irreducible k-points) on 4 vCPUs (Intel Xeon), summing to 10 s.", "Together these used 2.1 vCPU-hours."]}}